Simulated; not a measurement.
{"formula": "Hf4Ir7Ge6", "space_group": "Im-3m", "property": "orbital make-up of the electronic states", "method": {"name": "r²SCAN, with Löwdin's projections of the states", "program": "our DFT code", "known_error": "In our tests on 61 crystals, our DFT code and VASP agreed within 0.05 eV on a centre and 1 point on a share nine times in ten, but another choice of orbitals often changes a share by 10 to 60% of itself, and typically moves a centre by 0.1 eV, or by 0.3 for an early metal's d and 0.7 for a metal's p."}, "notes": ["Our DFT code projects the states on free atoms' orbitals, made orthogonal by Löwdin's method, and our own script averages over energy, so counts and shares are approximate.", "A shell's centre is the mean energy of the middle 80% of its filled states, over all its element's atoms, and its marks are the means around their 10% and 90% points. Its count includes its share of the bonds, so a formally empty shell has one too.", "Energies are from the Fermi level, and states are counted down to −12 eV, or −17 for Hf 5d, Ge 4s and Ge 4p. A shell may have gaps between its marks, so its centre is a mean and needn't be a level. Weight in a distant band can pull a mark far out, and the centre too.", "Densities of states are of both spins, and are converged to about 5%, except beside narrow peaks and in dips. Those at the Fermi level are averaged over about 0.1 eV, so beside a steep edge they take in its tail.", "The rest of the states lies in shells that aren't named, such as most elements' outer s, or in no orbital, as between the atoms. Most metals' empty p shells aren't projected on, so their neighbours' counts and shares take in part of that weight.", "These states are calculated without spin–orbit coupling, which would split Hf 5d and Ir 5d."], "structure": {"cell": {"a": 8.154}, "sites": [["Hf", "8c", 0.25, 0.25, 0.25], ["Ir", "2a", 0, 0, 0], ["Ir", "12d", 0.25, 0, 0.5], ["Ge", "12e", 0.3137, 0, 0]], "relaxed_in": "r²SCAN", "starting_structure": "a calculated one from the Alexandria database"}, "values": {"filled_shells": {"Hf 5d": {"electrons_per_atom": 3.0, "centre_eV": -4.02, "lower_mark_eV": -8.4, "upper_mark_eV": -1.0}, "Ir 5d": {"electrons_per_atom": 8.0, "centre_eV": -4.02, "lower_mark_eV": -6.5, "upper_mark_eV": -1.7}, "Ge 4s": {"electrons_per_atom": 1.3, "centre_eV": -10.56, "lower_mark_eV": -12.4, "upper_mark_eV": -5.2}, "Ge 4p": {"electrons_per_atom": 2.9, "centre_eV": -5.02, "lower_mark_eV": -8.1, "upper_mark_eV": -2.0}}, "states_at_the_fermi_level_per_eV_per_atom": 0.19, "mean_states_per_eV_per_atom_in_ranges_from_the_fermi_level": {"−1.5 to 0 eV": 0.28, "−0.3 to 0 eV": 0.14, "0 to 0.3 eV": 0.31, "0 to 1.5 eV": 0.65}, "shares_at_the_fermi_level_percent": {"Ir 5d": 46, "Hf 5d": 33, "Ge 4p": 13, "Ge 4s": 5, "the rest": 3}, "states_at_the_fermi_level_per_eV_per_atom_of_its_element": {"Hf 5d": 0.27, "Ir 5d": 0.21, "Ge 4s": 0.03, "Ge 4p": 0.069}}, "ground_state": {"method": "r²SCAN", "program": "our DFT code", "energy_above_hull_meV_per_atom": 0, "magnetic_order": "none"}, "notes_on_the_results": {"notes": ["Within 1.5 eV of the Fermi level the density of states, per eV and atom and averaged over about 0.1 eV, is highest (1.41) at +0.95 eV. It stays above half of that from +0.58 to +1.18 eV. Within 1.5 eV of the Fermi level it is lowest (0.039) at −0.55 eV."]}, "run_times": {"this_property": ["Our DFT code, r²SCAN single point with density of states (17 atoms, 6×6×6 k-mesh, 12×12×12 k-mesh for the density of states): 44 s on 16 vCPUs (Intel Xeon)."]}}